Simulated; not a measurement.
{"formula": "CaCdCoF6", "space_group": "P-31c", "property": "refractive index and optical absorption", "method": {"name": "r²SCAN+U by independent particles, moved to HSE06's gap, without excitons, local fields, phonons or spin–orbit coupling", "program": "dft", "known_error": "We have no test on magnets, and in our tests on 54 other crystals with direct gaps over 1.2 eV, it missed the refractive index measured below the gap by 3% on average."}, "notes": ["In a magnet one shift for all transitions is crude, and those within an ion's own shell, which colour many such crystals, are missing.", "The onsets share the error of HSE06's gap. In our tests on 44 magnetic insulators of 3d metals, HSE06 missed the measured gap, mostly an edge of absorption, by 0.7 eV on average, and was usually too wide.", "The remaining notes are on the crystal's structure and ground state.", "In our tests on five chlorides and bromides, the gap in r²SCAN with a U was up to 1.5 eV too narrow. We have tested no fluoride, whose gap may be several eV too narrow.", "r²SCAN+U can choose the wrong magnetic order, or give one to a crystal that really has none."], "caution": "The crystal's structure or ground state is in some doubt; see the notes after the results.", "values": {"refractive_index_at_long_wavelengths": 1.51, "electronic_permittivity": 2.29, "refractive_index_at_589_nm": 1.52, "refractive_index_at_589_nm_by_polarisation": {"across c": 1.54, "along c": 1.5}, "birefringence_at_long_wavelengths": 0.033, "birefringence_at_589_nm": 0.034, "abbe_number": 66, "onset_of_direct_absorption_at_1_per_μm_eV": 5.74, "onset_above_band_gap_eV": 1.35, "onset_of_direct_absorption_at_10_per_μm_eV": 7.2, "direct_absorption_at_589_nm_per_μm": 0, "efficiency_of_an_ideal_solar_cell_0.5_μm_thick_by_direct_absorption_percent": 0.0}, "structure": {"cell": {"a": 5.599, "c": 9.16}, "sites": [["Ca", "2c", "1/3", "2/3", 0.25], ["Cd", "2b", 0, 0, 0], ["Co", "2d", "2/3", "1/3", 0.25], ["F", "12i", 0.0274, 0.3528, 0.6312]], "relaxed_in": "r²SCAN+U (U = 2.3 eV on Co)", "starting_structure": "a calculated one from the Alexandria database"}, "ground_state": {"method": "r²SCAN+U", "program": "dft", "energy_above_hull_meV_per_atom": 71, "magnetic_order": "antiferromagnetic", "kind_of_order_is_decided_in_this_method": false}, "notes_on_the_results": {"notes": ["Every transition is moved up by 0.88 eV, which makes the least direct gap 4.40 eV, as in HSE06. That is also its band gap, to within 0.02 eV.", "The transition across r²SCAN+U's least direct gap, at Γ, is weak: its Kane energy 2|p|²/m is 0.01 eV, as a mean over polarisations (0.02 across c and 0.00 along c). That is summed over the 2 transitions within about 0.03 eV of the lowest. The first transition at that point whose mean Kane energy is 1 eV or more lies 2.31 eV higher.", "Direct absorption that is under 1 per μm, but can still matter in a thick piece, begins at the least direct gap of 4.40 eV.", "The polarisations' onsets lie close together: their spread, from where one reaches 1 per μm to where all do, is 0.06 eV.", "Up to 11 eV, the mean ε₂, smoothed by 0.1 eV, has peaks of 1.3 at 9.6 eV and 1.3 at 10.2 eV.", "The remaining notes are on the crystal's structure and ground state.", "The magnetic order is undecided, since the lowest states are too close to rank with confidence.", "The gap depends on the order: in r²SCAN+U and on the same k-points, another state, with a net moment of 3.0 μB per formula unit, has a gap that is 0.08 eV narrower."]}, "run_times": {"this_property": ["HSE06 single point with band energies (18 atoms, 32 k-points, bands at 1 k-point, spin-polarised): 46 s on 16 vCPUs (Intel Xeon).", "r²SCAN+U single point with independent-particle optics (18 atoms, 196 k-points, 163 bands, k·p interpolation between the k-points, spin-polarised): 1.7 min on 16 vCPUs (Intel Xeon).", "r²SCAN+U single point with independent-particle optics (18 atoms, 196 k-points, 1 k-point for the optics, 52 empty bands, spin-polarised): 28 s on 16 vCPUs (AMD EPYC).", "Together these used 47 vCPU-minutes."]}}